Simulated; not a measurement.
{"formula": "Ag2CuRhCl6", "space_group": "P1", "property": "orbital make-up of the electronic states", "method": {"name": "r²SCAN+rVV10, with Löwdin's projections of the states", "program": "our DFT code", "known_error": "In our tests on 61 crystals, our DFT code and VASP agreed within 0.05 eV on a centre and 1 point on a share nine times in ten, but another choice of orbitals often changes a share by 10 to 60% of itself, and typically moves a centre by 0.1 eV, or by 0.3 for an early metal's d and 0.7 for a metal's p."}, "notes": ["Our DFT code projects the states on free atoms' orbitals, made orthogonal by Löwdin's method, and our own script averages over energy, so counts and shares are approximate.", "A shell's centre is the mean energy of the middle 80% of its filled states, over all its element's atoms, and its marks are the means around their 10% and 90% points. Its count includes its share of the bonds, so a formally empty shell has one too.", "Energies are from the valence-band top, and states are counted down to −12 eV, or −17 for Cl 3p. A shell may have gaps between its marks, so its centre is a mean and needn't be a level. Weight in a distant band can pull a mark far out, and the centre too.", "The shares of the highest filled and the lowest empty state are means over any states that are degenerate with them. Those within 0.3 eV can differ, since a flatter band nearby can outweigh that state.", "The rest of the states lies in shells that aren't named, such as most elements' outer s, or in no orbital, as between the atoms. Most metals' empty p shells aren't projected on, so their neighbours' counts and shares take in part of that weight.", "The remaining notes are on the crystal's structure and ground state.", "r²SCAN binds monovalent Cu in halides too weakly against divalent Cu and the metal, by 0.3 to 0.5 eV for each Cu atom in our tests against measurement. So it makes the real CuCl, CuBr and CuI unstable, and halides with less Cu too stable.", "r²SCAN+rVV10 puts Cu's and Ag's filled d levels too high, so such a compound's gap is typically 1 to 2 eV too narrow, and can close."], "caution": "The crystal's structure or ground state is in some doubt; see the notes after the results.", "values": {"filled_shells": {"Ag 4d": {"electrons_per_atom": 9.9, "centre_eV": -2.31, "lower_mark_eV": -4.1, "upper_mark_eV": -1.0}, "Cu 3d": {"electrons_per_atom": 9.7, "centre_eV": -0.93, "lower_mark_eV": -3.1, "upper_mark_eV": -0.2}, "Rh 4d": {"electrons_per_atom": 7.7, "centre_eV": -2.6, "lower_mark_eV": -5.4, "upper_mark_eV": -0.6}, "Cl 3p": {"electrons_per_atom": 5.4, "centre_eV": -3.69, "lower_mark_eV": -5.5, "upper_mark_eV": -0.9}}, "shares_within_0.3_eV_of_the_valence_band_top_percent": {"Cu 3d": 45, "Cl 3p": 31, "Ag 4d": 12, "Rh 4d": 10, "the rest": 2}, "shares_within_0.3_eV_of_the_conduction_band_bottom_percent": {"Rh 4d": 51, "Cl 3p": 36, "Cu 3d": 3, "Ag 4d": 1, "the rest": 10}, "shares_of_the_highest_filled_state_percent": {"Cl 3p": 38, "Cu 3d": 31, "Rh 4d": 15, "Ag 4d": 15, "the rest": 1}, "shares_of_the_lowest_empty_state_percent": {"Rh 4d": 54, "Cl 3p": 33, "Cu 3d": 2, "Ag 4d": 1, "the rest": 11}}, "structure": {"cell": {"a": 6.067, "b": 6.685, "c": 6.545, "alpha": 119.86, "beta": 102.94, "gamma": 101.33}, "sites": [["Ag", "1a", 0, 0, 0], ["Ag", "1a", 0.271, 0.7807, 0.452], ["Cu", "1a", 0.5025, 0.1895, 0.1914], ["Rh", "1a", 0.2007, 0.4166, 0.7517], ["Cl", "1a", -0.0555, 0.0317, 0.625], ["Cl", "1a", -0.0536, 0.3656, 0.3835], ["Cl", "1a", -0.0219, 0.6105, 0.982], ["Cl", "1a", 0.4294, 0.2152, 0.5263], ["Cl", "1a", 0.458, 0.4801, 0.1248], ["Cl", "1a", 0.4652, 0.8059, 0.8689]], "relaxed_in": "r²SCAN+rVV10", "starting_structure": "a calculated one from the Alexandria database"}, "ground_state": {"method": "r²SCAN+rVV10", "program": "our DFT code", "energy_above_hull_meV_per_atom": 10, "magnetic_order": "none"}, "notes_on_the_results": {"notes": ["The remaining notes are on the crystal's structure and ground state.", "The crystal's relaxation moved far from the starting structure.", "The crystal's strongest bonds, judged by their lengths, formed layers before its relaxation, and now form a three-dimensional network."]}, "run_times": {"this_property": ["Our DFT code, r²SCAN+rVV10 single point with density of states (10 atoms, 5×5×5 k-mesh, 1,100-point k-mesh for the density of states): 97 s on 16 vCPUs (Intel Xeon)."]}}